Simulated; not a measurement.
{"material": "amorphous Si₆₃Ba₃₇ oxynitride with 51% N", "family": "silicate glasses and oxynitrides", "design": {"base": "Si", "second": "Ba", "second_percent": 37, "third": null, "third_percent": 0, "fourth": null, "fourth_percent": 0, "nitrogen": 51}, "nominal_atomic_percent": {"Ba": 16.1, "N": 28.81, "O": 27.68, "Si": 27.41}, "method": "The learned potential PET-MAD-S 1.6 cooled 6 melts of about 100 atoms (starting temperature 3600 to 4300 K) at 80 to 94 K/ps, with its pressure corrected to DFT's, to 45% of their starting temperature, and then to 300 K in a few ps. r²SCAN+rVV10 then relaxed each glass's atoms and volume at 0 K. Springs kept the hot anions from pairing. So fast a quench leaves more disorder than a real glass has, and the composition may really crystallise or unmix. VASP then calculated the cells in r²SCAN+rVV10 at one k-point, without spin. A cell counts as relaxed if no force is over 0.15 eV/Å. A learned potential proposes how the ions follow a strain or a field, and directions in which it slides are pinned. That can leave one cell's modulus a fifth too high. The moduli are Voigt's averages, an upper bound. Neighbours are counted within 1.32 times the cation's usual distance to its three nearest anions, and their means are over the cations. The mean bond length averages each kind of bond's median. The formation energy is from the elements' crystals and molecules, whose runs had their own cutoff and k-meshes, with no correction. The electrons' responses are plain r²SCAN's. The spectrum is of independent electrons on a finer mesh, with the empty bands raised by HSE06's shift. Tauc's line is fitted where α is 30,000 to 200,000 per cm, and no gap is given where it ends well below the cells' lowest transitions. The index is at 633 nm, from ε∞ in a finite field, with that spectrum's dispersion.", "check_against_measurements": {"summary": "Against measurements on dense films and bulk glasses of oxides and oxynitrides, this method's mean error, and its root-mean-square error in a change, were: density 1% low and 5% (45 cases); Young's modulus 18% low and 21% (29 cases); index 1% high and 3% (34 cases); dielectric constant κ 3% low and 37% (76 cases); Tauc gap 13% low and 23% (31 cases, and 1 with no value). Over amorphous materials of all sorts, they were 1% high and 2% for 50 bond lengths, and 1% high and 13% for 53 coordination numbers. No formation energy or thermal conductivity was compared.", "properties": {"density": {"bar": "met", "least_change_taken_as_resolved": "12%"}, "Young's modulus": {"bar": "missed, with an error in a change of 21% (23% among films), against a bar of 11% and 64% for predicting no change", "least_change_taken_as_resolved": "26%"}, "refractive index": {"bar": "missed, with an error in a change of 4.1% among films, against a bar of 3.5% and 19% for predicting no change", "least_change_taken_as_resolved": "7%"}, "dielectric constant κ": {"bar": "missed, with an error in a change of 37% (45% among films), against a bar of 15% and 90% for predicting no change", "least_change_taken_as_resolved": "45%"}, "Tauc gap": {"bar": "missed, with an error in a change of 23%, against a bar of 9% and 39% for predicting no change", "least_change_taken_as_resolved": "26%"}, "mean bond length": {"bar": "missed, with an error in a change of 2.7% among films, against a bar of 2% and 22% for predicting no change", "least_change_taken_as_resolved": "4%"}, "mean coordination number": {"bar": "missed, with an error in a change of 13% (15% among films), against a bar of 10% and 69% for predicting no change", "least_change_taken_as_resolved": "17%"}}}, "density_g_per_cm3": {"mean": 4.086, "standard_error": 0.025, "cells": 6}, "youngs_modulus_gpa": {"mean": 77.668, "standard_error": 5.972, "cells": 6}, "refractive_index": {"mean": 1.871, "standard_error": 0.008, "cells": 4}, "static_dielectric_constant": {"mean": 11.125, "standard_error": 0.224, "cells": 4}, "tauc_gap_ev": {"mean": 3.8, "standard_error": 0.177, "cells": 4}, "mean_coordination": {"mean": 5.185, "standard_error": 0.048, "cells": 6}, "mean_bond_length_angstrom": {"mean": 2.297, "standard_error": 0.01, "cells": 6}, "formation_energy_ev_per_atom": {"mean": -2.132, "standard_error": 0.006, "cells": 6}, "reuss_lower_bound_on_youngs_modulus_gpa": 66.721, "neighbours": {"Ba": {"N": {"number": 3.26, "median_distance_angstrom": 2.918}, "O": {"number": 4.073, "median_distance_angstrom": 2.797}}, "N": {"Ba": {"number": 1.82, "median_distance_angstrom": 2.918}, "Si": {"number": 2.297, "median_distance_angstrom": 1.712}}, "O": {"Ba": {"number": 2.355, "median_distance_angstrom": 2.797}, "Si": {"number": 1.5, "median_distance_angstrom": 1.662}}, "Si": {"N": {"number": 2.409, "median_distance_angstrom": 1.712}, "O": {"number": 1.518, "median_distance_angstrom": 1.662}}}, "spectrum": {"note": "Near and below the gap it includes the defect states that so fast a quench leaves.", "photon_energy_ev": [2.8, 3.3, 3.8, 4.3, 4.8, 5.3, 5.8, 6.3, 6.8], "epsilon_2": [0.0, 0.005, 0.039, 0.107, 0.377, 0.589, 0.997, 1.427, 1.967]}, "notes_on_the_results": {"remarks": ["HSE06's highest filled and lowest empty levels at Γ, which may be a defect's, lie 3.47, 3.74, 3.03, 2.97 eV apart in the cells. It puts the six levels on each side of the gap 0.88 eV further apart, on average, than r²SCAN does.", "Tauc's line is fitted to the cells' mean r²SCAN spectrum of independent electrons, raised by that much, where α is 30,000 to 200,000 cm⁻¹. α first reaches 10,000 cm⁻¹ at 4.20 eV and 100,000 cm⁻¹ at 5.55 eV.", "The cells' own indices are 1.892, 1.862, 1.857, 1.873, and those cells' mean density is 4.100 g/cm³."]}, "run_times": ["melt and quench on the learned potential PET-MAD-S 1.6 (with VASP's single points, to correct its pressure), 6 runs (97 to 103 atoms): 4,763 to 7,228 s each on 4 vCPUs (AMD EPYC, Intel Xeon).", "r²SCAN+rVV10 relaxation in VASP, 6 runs (97 to 103 atoms): 322 to 1,821 s each on 16 vCPUs (AMD EPYC, Intel Xeon).", "r²SCAN response to a field in VASP, 4 runs (97 to 103 atoms): 1,159 to 1,853 s each on 16 vCPUs (AMD EPYC, Intel Xeon).", "r²SCAN+rVV10 force constants in VASP, 4 runs (97 to 103 atoms): 706 to 917 s each on 16 vCPUs (AMD EPYC).", "r²SCAN+rVV10 elastic constants in VASP, 6 runs (97 to 103 atoms): 616 to 1,495 s each on 16 vCPUs (AMD EPYC, Intel Xeon).", "HSE06 levels in VASP, 4 runs (97 to 103 atoms): 185 to 476 s each on 16 vCPUs (AMD EPYC, Intel Xeon).", "r²SCAN optical spectrum in VASP, 4 runs (97 to 103 atoms): 440 to 859 s each on 16 vCPUs (AMD EPYC, Intel Xeon)."]}